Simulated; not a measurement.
{"formula": "Sc4Rh2Zn", "space_group": "R-3m", "property": "relaxed structure and formation energy", "method": {"name": "r²SCAN", "program": "dft", "known_error": "On alloys and other crystals with few anions or none in our tests, it missed measured formation enthalpies by 0.05 eV per atom and volumes by 1.5% on average. Its competing phases and elements may have used any of our builds. Put on one zero, their energies agreed within 0.13 meV per atom in nine of ten, but about one magnetic run in fifty ended in another state."}, "notes": ["A learned potential took the relaxation's first steps, and DFT finished it. No distortion of lower symmetry was looked for, except any that an order of spins or orbitals brings, so the crystal may be unstable against one.", "The hull is built from a list of measured and predicted phases of these elements, in the same method. Most of those were relaxed by a learned potential and then loosely by DFT, which in a few left the potential's cell as it was.", "In our tests the cohesive energies of 22 transition metals missed by 0.4 eV per atom on average, and a compound carries its elements' errors in proportion.", "The states at the Fermi level are averaged over about 0.1 eV.", "A label such as Sc1 counts that element's sites, in the structure's order.", "The formation energy is relative to hcp Sc (ferromagnetic in r²SCAN, unlike the real metal; the moments lower that metal by about 40 meV per Sc atom), fcc Rh and hcp Zn.", "Our list of phases has no other structure of this formula, so none was compared."], "structure": {"cell": {"a": 4.585, "c": 21.942}, "sites": [["Sc", "6c", 0, 0, 0.1295], ["Sc", "6c", 0, 0, 0.381], ["Rh", "6c", 0, 0, 0.2537], ["Zn", "3a", 0, 0, 0]], "relaxed_in": "r²SCAN", "before_relaxation": {"source": "a calculated one from the Alexandria database", "space_group": "R-3m", "cell": {"a": 4.603, "c": 22.067}, "sites": [["Sc", "6c", 0, 0, 0.1294], ["Sc", "6c", 0, 0, 0.3813], ["Rh", "6c", 0, 0, 0.2536], ["Zn", "3a", 0, 0, 0]]}}, "values": {"formation_energy_eV_per_atom": -0.678, "energy_above_hull_meV_per_atom": 62, "cohesive_energy_eV_per_atom": 4.74, "band_gap_eV": 0.0, "states_at_fermi_level_per_eV_per_atom": 0.69, "unenhanced_sommerfeld_coefficient_mJ_per_K2_per_mol_of_atoms": 1.63, "density_g_per_cm3": 5.62, "volume_Å3_per_atom": 19.02, "magnetic_order": "none", "dimensions_of_bonding": 3, "is_polar": false, "nearest_neighbours_Å": {"Sc–Rh": 2.73, "Sc–Zn": 2.84}, "neighbours": {"Sc1": "4 Rh (1 at 2.73 and 3 at 2.86 Å), 1 Zn at 2.84 Å and 6 Sc (3 at 3.11 and 3 at 3.20 Å)", "Sc2": "4 Rh (3 at 2.74 and 1 at 2.79 Å), 3 Zn at 2.85 Å and 6 Sc (3 at 3.20 and 3 at 3.37 Å)", "Rh": "8 Sc at 2.73 to 2.86 Å and 3 Zn at 3.17 Å", "Zn": "8 Sc (2 at 2.84 and 6 at 2.85 Å) and 6 Rh at 3.17 Å"}, "lowest_mixture_of_other_formulas": [{"formula": "ScRh", "space_group": "Pm-3m", "share_of_atoms": 0.571, "formation_energy_eV_per_atom": -1.075, "structure_is_from": "the Materials Project"}, {"formula": "Sc2Zn", "space_group": "Pnma", "share_of_atoms": 0.429, "formation_energy_eV_per_atom": -0.295, "structure_is_from": "OQMD"}], "energy_above_that_mixture_meV_per_atom": 62}, "notes_on_the_results": {"notes": ["No lower state came from starting with parallel or opposed spins."]}, "run_times": {"relaxation_and_ground_state": ["The learned potential PET-MAD, first guess at the structure, which DFT may not use (7 atoms): 11 s on 4 vCPUs (Intel Xeon).", "r²SCAN single point, 11 runs: from 7 s (7 atoms, 256 k-points, light settings) to 28 s (14 atoms, 128 k-points, spin-polarised, light settings) on 4 vCPUs (AMD EPYC), summing to 2.7 min.", "r²SCAN relaxation (7 atoms, 320 k-points, 6 steps): 17 s on 4 vCPUs (AMD EPYC).", "r²SCAN relaxation (7 atoms, 864 k-points, 6 steps): 13 s on 16 vCPUs (AMD EPYC).", "r²SCAN single point with band energies (7 atoms, 392 k-points, bands at 168 k-points): 19 s on 4 vCPUs (AMD EPYC).", "Together these used 17 vCPU-minutes."]}}